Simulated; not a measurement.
{"formula": "SrRhZn", "space_group": "P4/nmm", "property": "optical response and colour of a metal", "method": {"name": "r²SCAN", "program": "dft", "known_error": "In our tests on 21 metals, its reflectance near 633 nm missed the measured one by 4 percentage points in the median, but by 19 to 28 in copper, TiN and AuAl₂, and in an earlier test by 38 in VN."}, "notes": ["The spectrum is that of independent particles, without local fields or spin–orbit coupling. The free electrons' damping isn't calculated, but taken as 0.1 eV. The transitions between bands are smeared by 0.1 eV, and their lifetimes, which would smooth peaks and dips, are left out.", "A reflectance is a flat surface's at normal incidence, and the colour is that of its mirror reflection in daylight. They and ε are means over polarisations. The film is free-standing and has that mean ε, and the sunlight is AM1.5G. The sphere is far smaller than the wavelength, and a value for a range is a mean over photon energy. The dip is the lowest clear local minimum from 390 to 750 nm, and its place is only rough.", "The lowest plasmon is taken as the first energy at which ε₁ rises through zero with an ε₂ under 2, or under 5 if that zero is sharp. The strongest peak of energy loss can lie far higher. Over 8 eV ε₁ often grazes zero, so the plasmon can be many eV wide, and another zero could have counted. Its energy hasn't been tested against measurement."], "caution": "The crystal's structure or ground state is in some doubt; see the notes after the results.", "structure": {"origin_choice": 2, "cell": {"a": 4.552, "c": 6.842}, "sites": [["Sr", "2c", 0.25, 0.25, 0.3031], ["Rh", "2a", 0.75, 0.25, 0], ["Zn", "2c", 0.25, 0.25, 0.8386]], "relaxed_in": "r²SCAN", "starting_structure": "a guess, made by putting other elements into another crystal's structure, and relaxing or resizing it with learned potentials"}, "values": {"unscreened_plasma_energy_of_free_electrons_eV": 3.92, "least_unscreened_plasma_energy_over_polarisations_eV": 3.1, "polarisation_of_plasmon_and_onset": "across c", "lowest_plasmon_eV": 10.26, "interband_onset_eV": null, "reflectance_percent": {"450 nm": 49, "550 nm": 48, "633 nm": 40, "650 nm": 40}, "permittivity_at_633_nm": {"ε1": 3.6, "ε2": 12}, "dip_in_reflectance": {"wavelength_nm": 650, "reflectance_percent": 40}, "interband_ε2": {"0.5 eV": 17, "0.75 eV": 20, "1 eV": 17, "1.25 eV": 17, "1.5 eV": 14, "2 eV": 13, "3 eV": 8.4, "5 eV": 3.9}, "colour_CIELAB": {"L*": 74, "a*": -7, "b*": -3, "C*": 7}, "sunlight_absorbed_by_an_opaque_piece_percent": 49, "daylight_through_a_10_nm_film_percent": 30, "width_of_hyperbolic_range_eV": 0.0, "absorption_of_a_small_sphere_in_water_um2_per_um3": {"400 to 700 nm": 21, "700 to 1350 nm": 9.5}, "mean_interband_ε2_from_800_to_2500_nm": 17}, "ground_state": {"method": "r²SCAN", "program": "dft", "energy_above_hull_meV_per_atom": 11, "magnetic_order": "none"}, "notes_on_the_results": {"notes": ["The free electrons' plasma energy is 3.92 eV (4.3 across c and 3.1 along c). The plasmon is given for light polarised across c, where the crystal conducts best. That polarisation's ε₁ first rises through zero at 1.01 eV, but with an ε₂ of 19 that is too damped to count as a plasmon. The lowest zero that is sharp, or has little loss, is the plasmon at 10.26 eV.", "Up to 8 eV, the mean ε₂ of the transitions between bands has local peaks of 21 at 0.7 eV, 15 at 2.2 eV and 3.5 at 7.1 eV. For light polarised across c, the ε₂ of the transitions between bands is already over 1 at 0.3 eV, the lowest energy that is looked at, so no onset is given. A clear window, in which it stays under 1 just above the plasmon, is looked for only where the plasmon lies under 5 eV.", "At 633 nm, by axis, ε is 3.6 + 15i across c and 3.6 + 6.6i along c. Depending on the polarisation, it reflects 46% across c and 29% along c, a contrast of 17 points.", "Between 0.5 and 5 eV, a small sphere of it in water absorbs with its most prominent peak at 4.11 eV, where its cross-section for each volume is 90 μm² per μm³ and ε is −2.4 + 3.5i for the polarisation that absorbs most. The sphere's plasmon needs ε₁ near −3.5 and a small ε₂.", "From 3.37 eV to 4.86 eV, ε₁ is negative for one polarisation and positive for another, and that is the widest of several such stretches. But to count as hyperbolic it has to be larger in size than ε₂ in both, and no such range is 0.05 eV wide. Within that stretch it comes nearest at 4.24 eV, where ε is −1.9 + 3.3i across c and 2.0 + 5.9i along c.", "The remaining notes are on the crystal's structure and ground state.", "Learned potentials relaxed some other structures of this formula and put them higher, and DFT didn't calculate them, so one may still be lower."]}, "run_times": {"this_property": ["r²SCAN single point with independent-particle optics (6 atoms, 392 k-points, 196-point k-mesh for the optics, 101 bands, k·p interpolation between the k-points): 66 s on 4 vCPUs (AMD EPYC)."]}}